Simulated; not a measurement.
{"formula": "NaTlAc2Te4", "space_group": "P2/m", "property": "electric field gradients and quadrupole couplings", "method": {"name": "r²SCAN+rVV10", "program": "dft", "known_error": "In our tests on 74 crystals, 83 quadrupole couplings of various elements lay typically 10% from the measured ones, and within 25% four times in five, though small ones can be far off."}, "notes": ["The gradients are for atoms at rest. Vzz is the tensor's principal value of largest size. A coupling is the size of eQVzz/h, for the isotope's tabulated quadrupole moment Q (Stone, IAEA, INDC(NDS)-0833, 2021). A site's number counts its element's sites in the structure's order.", "Spin–orbit coupling is left out, which can move the gradients at and beside Tl and Te. In our tests it moved some heavy elements' by next to nothing, and Bi's in Bi₂Se₃ by over half.", "The remaining notes are on the crystal's structure and ground state.", "The gap in r²SCAN+rVV10 is typically 20 to 30% too narrow, by our tests."], "values": {"sites": {"Na": {"Vzz_1e21_V_per_m2": 0.032, "asymmetry": 0.77, "Vzz_axis": "at 75° to its shortest bond (to Te)", "isotope": "23Na", "quadrupole_coupling_size_MHz": 0.082, "highest_NQR_line_MHz": 0.045}, "Tl": {"Vzz_1e21_V_per_m2": -0.47, "asymmetry": 0.17}, "Ac1": {"Vzz_1e21_V_per_m2": 3.23, "asymmetry": 0.35}, "Ac2": {"Vzz_1e21_V_per_m2": 3.95, "asymmetry": 0.34}, "Te1": {"Vzz_1e21_V_per_m2": -1.46, "asymmetry": 0.76}, "Te2": {"Vzz_1e21_V_per_m2": 1.5, "asymmetry": 0.41}}}, "structure": {"cell": {"a": 8.284, "b": 4.775, "c": 8.227, "beta": 109.61}, "sites": [["Na", "1a", 0, 0, 0], ["Tl", "1e", 0.5, 0.5, 0], ["Ac", "1f", 0, 0.5, 0.5], ["Ac", "1g", 0.5, 0, 0.5], ["Te", "2m", 0.2438, 0, 0.7395], ["Te", "2n", 0.2492, 0.5, 0.257]], "relaxed_in": "r²SCAN+rVV10", "starting_structure": "a calculated one from the Alexandria database"}, "ground_state": {"method": "r²SCAN+rVV10", "program": "dft", "energy_above_hull_meV_per_atom": 21, "magnetic_order": "none"}, "notes_on_the_results": {"notes": ["We haven't compared a gradient at Tl, Ac1 and Ac2 with measurement, so the known error doesn't cover it."]}, "run_times": {"this_property": ["r²SCAN+rVV10 single point with electric field gradients (8 atoms, 120 k-points): 69 s on 4 vCPUs (Intel Xeon)."]}}